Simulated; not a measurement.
{"formula": "Rb2LaAcSe4", "space_group": "P2/m", "property": "refractive index and optical absorption", "method": {"name": "r²SCAN+rVV10 by independent particles, moved to HSE06's gap, without excitons, local fields, phonons or spin–orbit coupling", "program": "dft", "known_error": "In our tests on 54 crystals with direct gaps over 1.2 eV, it missed the refractive index measured below the gap by 3% on average, while Abbe numbers were about a quarter too high, and absorption near the edge was often only half the measured."}, "notes": ["r²SCAN+rVV10 misplaces the f levels of La, so the transitions from or to them are unreliable.", "The onsets share the error of HSE06's gap. In our tests on 150 semiconductors to which it gave 1 to 4 eV, HSE06 missed the measured gap by 0.3 eV on average, and was up to about 1 eV too narrow in ionic ones.", "The remaining notes are on the crystal's structure and ground state.", "The gap in r²SCAN+rVV10 is typically 20 to 30% too narrow, by our tests.", "With spin–orbit coupling a gap in r²SCAN+rVV10 is usually too narrow, so it needn't be nearer the real one than the gap without."], "caution": "Some of these results are doubtful; see the notes after them.", "values": {"refractive_index_at_long_wavelengths": 2.19, "electronic_permittivity": 4.81, "refractive_index_at_589_nm": 2.32, "refractive_index_at_589_nm_by_polarisation": {"perpendicular to the ab plane": 2.23, "along b": 2.37, "along a": 2.37}, "birefringence_at_long_wavelengths": 0.108, "birefringence_at_589_nm": 0.142, "abbe_number": 12, "onset_of_direct_absorption_at_1_per_μm_eV": 3.35, "onset_above_band_gap_eV": 0.24, "onset_of_direct_absorption_at_10_per_μm_eV": 3.51, "direct_absorption_at_589_nm_per_μm": 0, "efficiency_of_an_ideal_solar_cell_0.5_μm_thick_by_direct_absorption_percent": 1.9}, "structure": {"cell": {"a": 7.814, "b": 4.51, "c": 8.315, "beta": 108.24}, "sites": [["Rb", "1a", 0, 0, 0], ["Rb", "1e", 0.5, 0.5, 0], ["La", "1f", 0, 0.5, 0.5], ["Ac", "1g", 0.5, 0, 0.5], ["Se", "2m", 0.2288, 0, 0.706], ["Se", "2n", 0.2567, 0.5, 0.2904]], "relaxed_in": "r²SCAN+rVV10", "starting_structure": "a calculated one from the Alexandria database"}, "ground_state": {"method": "r²SCAN+rVV10", "program": "dft", "energy_above_hull_meV_per_atom": 3, "magnetic_order": "none"}, "notes_on_the_results": {"notes": ["Every transition is moved up by 0.45 eV, which makes the least direct gap 3.13 eV, as in HSE06. That is also its band gap, to within 0.02 eV.", "The transition across r²SCAN+rVV10's least direct gap, at Γ, is weak: its Kane energy 2|p|²/m is 0.01 eV, as a mean over polarisations. That is summed over the 2 transitions within about 0.03 eV of the lowest. The first transition at that point whose mean Kane energy is 1 eV or more lies 0.28 eV higher.", "The polarisations' onsets lie close together: their spread, from where one reaches 1 per μm to where all do, is 0.06 eV.", "Up to 10 eV, the mean ε₂, smoothed by 0.1 eV, has peaks of 5.6 at 4.6 eV and 7.6 at 6.7 eV.", "Sunlight (AM1.5G) offers 1.3 mA/cm² above the band gap of 3.11 eV, of which a film 500 nm thick on a mirror, with no reflection at its front, absorbs 0.7. With only the radiative loss of a perfect absorber with that gap, a film's efficiency would be 1.9%.", "Spin–orbit coupling, which is left out, narrows the least direct gap by 0.16 eV, and may move the onsets by as much."]}, "run_times": {"this_property": ["HSE06 single point with band energies (8 atoms, 45 k-points, bands at 7 k-points): 39 s on 16 vCPUs (Intel Xeon).", "r²SCAN+rVV10 single point with independent-particle optics, 2 runs (8 atoms, 54 k-points): 53 s (1 k-point for the optics, 44 empty bands) and 17 min (72 empty bands, k·p interpolation between the k-points) on 4 vCPUs (Intel Xeon).", "Together these used 81 vCPU-minutes."]}}